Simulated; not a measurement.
{"formula": "MgAuF5", "space_group": "P-1", "property": "dielectric response", "method": {"name": "r²SCAN perturbation theory, at 0 K", "program": "dft", "known_error": "In our tests against measurements, in r²SCAN, electronic permittivities under 5, in transition metals' compounds, were typically 10% off (4 crystals), and static ones under 20 were 4% off (85, mostly measured at room temperature)."}, "notes": ["The indices and the reflectance, at normal incidence, hold well below the gap and above the vibrations, and the polarisability is by Clausius and Mossotti's relation. A single permittivity is a mean over directions, and the single index and the reflectance follow from the mean electronic permittivity. The principal indices are listed lowest first, and the birefringence is their spread.", "Tensors have x along a and y in the plane of a and b, and a Born tensor is that of the atom at its site's listed position, with a row for each direction of the field. An element's sites are numbered in the structure's order.", "The listed frequencies are harmonic, at Γ and transverse, with each degenerate set given once. Stability away from Γ wasn't calculated.", "The values leave out spin–orbit coupling.", "The remaining notes are on the crystal's structure and ground state.", "In our tests on compounds of Rh, Ir, Pd, Pt or Au with oxygen or a halogen, the gap in r²SCAN was typically 30 to 50% narrower than HSE06's, which may itself be too wide."], "values": {"static_permittivity": 4.79, "electronic_permittivity": 2.48, "ionic_permittivity": 2.32, "refractive_index": 1.57, "principal_refractive_indices": [1.427, 1.63, 1.656], "birefringence": 0.229, "reflectance_below_the_gap": 0.05, "electronic_polarisability_Å3_per_formula_unit": 7.53, "static_permittivity_tensor": [[3.49, -0.72, -0.36], [-0.72, 5.15, 0.05], [-0.36, 0.05, 5.74]], "electronic_permittivity_tensor": [[2.42, -0.34, -0.06], [-0.34, 2.35, -0.03], [-0.06, -0.03, 2.66]], "born_charges_e": [{"site": "Mg", "mean": 2.32, "tensor": [[1.94, -0.32, -0.27], [0.05, 2.46, 0.25], [-0.02, -0.38, 2.56]]}, {"site": "Au", "mean": 2.28, "tensor": [[2.13, -0.92, 0], [-0.87, 1.94, -0.19], [-0.1, -0.09, 2.76]]}, {"site": "F1", "mean": -1.13, "tensor": [[-1.37, 0.08, 0.09], [0.07, -0.96, -0.13], [0.01, 0.03, -1.06]]}, {"site": "F2", "mean": -0.86, "tensor": [[-0.44, 0.16, -0.24], [0.08, -0.83, 0.52], [-0.18, 0.64, -1.3]]}, {"site": "F3", "mean": -0.88, "tensor": [[-0.91, 0.42, 0.34], [0.3, -0.89, -0.48], [0.23, -0.43, -0.83]]}], "infrared_active_frequencies_cm-1": [136, 145, 173, 225, 232, 255, 266, 336, 350, 586, 603, 615], "permittivity_that_each_adds": [0.16, 0.09, 0.12, 0.07, 0.08, 0.38, 0.45, 0.29, 0.27, 0.19, 0.17, 0.06], "other_optical_frequencies_cm-1": [125, 153, 220, 261, 560, 607], "highest_polar_longitudinal_frequency_cm-1": 673}, "structure": {"cell": {"a": 3.807, "b": 4.985, "c": 5.4, "alpha": 91.22, "beta": 97.67, "gamma": 109.53}, "sites": [["Mg", "1a", 0, 0, 0], ["Au", "1g", 0, 0.5, 0.5], ["F", "1d", 0.5, 0, 0], ["F", "2i", 0.14, 0.3629, 0.8157], ["F", "2i", 0.1842, 0.2353, 0.3363]], "relaxed_in": "r²SCAN", "starting_structure": "a calculated one, made by putting other elements into a structure from the Materials Project or the Crystallography Open Database and relaxing it with the learned potential PET-OMat"}, "ground_state": {"method": "r²SCAN", "program": "dft", "energy_above_hull_meV_per_atom": 17, "magnetic_order": "none"}, "notes_on_the_results": {"notes": ["Of the 2.32 that the ions add to the mean permittivity, 0.45 comes from the vibration at 266 cm⁻¹ (kinetic energy 51% F and 45% Mg), 0.38 from that at 255 cm⁻¹ (54% F and 40% Mg) and 0.29 from that at 336 cm⁻¹ (49% Mg and 45% F). The lowest vibration that adds 0.1 or more is at 136 cm⁻¹ (63% F, 19% Au and 18% Mg), and adds 0.16. The polar vibrations' mean frequency, weighted by what each adds and taken over inverse squares, is 248 cm⁻¹.", "The lowest optical vibration's kinetic energy is 100% F, and the highest one's 67% F and 31% Mg.", "The structure's symmetry forbids piezoelectricity."]}, "run_times": {"this_property": ["r²SCAN DFPT Γ-point phonons, permittivity and Born charges with their ground state (7 atoms, 168 k-points, further k-points of its own for the field's response): 21 s on 16 vCPUs (AMD EPYC)."]}}